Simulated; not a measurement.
{"series": "Hyperfine couplings: single H atoms in oxygen vacancies in amorphous In–Zn oxide (In:Zn = 1:2)", "what_changes": "the site", "about": "These values are gathered from the members' own records, and the series may have further members that aren't given here. A pair of members is compared in the methods that have both. The methods disagree on it if two put it in opposite orders, each by more than any stated margin, and it's otherwise too close to tell if one is within that margin. Signs are counted likewise. A percentage is null where the mean size is within the margin. Agreement between methods doesn't show that they're right.", "quantities": [{"quantity": "the standard deviation of the whole ESR pattern at charge 0 (with one electron trapped on metals), in mT", "methods_and_checks": ["Plane-wave PAW DFT in VASP 6.6.1, with the potentials In_d, Ga_d_GW, Zn, O and H, at 450 eV, in a periodic amorphous cell of about 72 metal atoms, made self-consistent at the one k-point (¼, ¼, ¼). Each run begins with a rough one in PBEsol, which in a charged cell gives a BRMIX warning, as it starts from neutral atoms. Every run is a single point at a structure that r²SCAN relaxed in our DFT code, in a cell that a learned potential had quenched. A defect's structure is a minimum from a search about one site. It needn't be the lowest there, nor its charge the stable one. The cell has one defect for about 100 O, and a uniform background cancels any charge. Its O are matched to the perfect film's by the least movement, which also names any vacant site, and a distance from the defect is from the nearest of that site and its H. r²SCAN and LAK are meta-GGAs, and HSE06 is a screened hybrid. A hyperfine coupling, as ESR or ENDOR sees it, is between the cell's one unpaired electron and a nucleus, with the atoms at rest, scalar relativity and no spin–orbit coupling. It has an isotropic (Fermi contact) part and a dipolar one, and its principal values include both. The core's polarisation is included for O, and left out for the metals. The nuclear g-factors are 5.586 for ¹H, −0.758 for ¹⁷O, 1.231 for ¹¹⁵In, 1.344 for ⁶⁹Ga and 0.350 for ⁶⁷Zn, from PySCF's table. An atom's spin is that within its own sphere, so the atoms' spins add up to less than one, and H's small sphere holds only about 37% of a neutral H atom's. The spread is the share of the atoms over which the spin lies, by the participation ratio of their spins' sizes. The pattern's standard deviation is that in field of all the ESR lines together, resolved splittings included, from the couplings of all the cell's In, Ga and H, taken as those isotopes, over all directions, at a g of 2 and in a much greater field. It isn't one line's width, and where one nucleus gives most of it, ESR may see separate lines. In, Ga and Zn count as bonded to O within 2.65, 2.35 and 2.5 Å, and to H within 2.45, 2.2 and 2.25, and H to O within 1.3. Such a form is almost never the stable one, and many sites have none. Of about 2,100, 99% lay over the mean of the two neighbouring charges in HSE06, and a neutral H atom by 1.7 to 3.2 eV. In eight small radicals in r²SCAN, each element's largest principal values were on average within 3% of those of PySCF with all electrons. In another, whose spin lies in a p orbital of O, r²SCAN's isotropic part there was 50% too large, and HSE06's 4%. At a Zn with spin in its d shell, the core's term that is left out can exceed the isotropic coupling. In six defects' cells in r²SCAN, four k-points moved the largest isotropic coupling by at most 3%, though in three the gap closed, so a larger cell, which wasn't tried, might not hold the electron so. LAK's and HSE06's values are at r²SCAN's structure, and would differ at their own. No second code has repeated a film. Against the largest principal values at ten nuclei, of interstitial Zn in ZnSe, H in CaF₂, muonium in MgO and the radicals ZnH, GaO and InO, HSE06's median miss was 5%, with eight within 30%, which passes our bars of 15% and three quarters. r²SCAN's was 5%, and LAK's 6%. But the only Ga and In among them, in GaO and InO, were 46 and 68% too small in HSE06, 30 and 44% in r²SCAN, and 10 and 12% in LAK. We found no measured coupling of a vacancy, or in a film."], "members": [{"member": "cell 1, site 154", "note": "Its form is shallow in r²SCAN, and may ionise in a larger cell. Its form lies over another that a wider search found at its site.", "r²SCAN": 158.3, "LAK": 159.1, "HSE06": 177.3}, {"member": "cell 2, site 96", "note": "Its form is shallow in r²SCAN, and may ionise in a larger cell.", "r²SCAN": 276.1, "LAK": 279.6, "HSE06": 312.8}, {"member": "cell 3, site 80"}, {"member": "cell 4, site 141", "note": "Its form is shallow in r²SCAN, and may ionise in a larger cell."}, {"member": "cell 4, site 146"}, {"member": "cell 5, site 111", "note": "Its form is shallow in r²SCAN, and may ionise in a larger cell.", "r²SCAN": 184.0, "LAK": 178.5, "HSE06": 205.3}, {"member": "cell 6, site 130", "note": "Its form lies over another that a wider search found at its site."}, {"member": "cell 7, site 140", "note": "Its form is shallow in r²SCAN, and may ionise in a larger cell. Its form lies over another that a wider search found at its site.", "r²SCAN": 6.8, "LAK": 4.9, "HSE06": 4.9}, {"member": "cell 7, site 140, from a later search", "note": "Its form is shallow in r²SCAN, and may ionise in a larger cell.", "r²SCAN": 8.3, "LAK": 5.0, "HSE06": 6.7}]}, {"quantity": "¹H's isotropic coupling at an H that isn't a hydroxyl's at charge 0 (with one electron trapped on metals), in MHz", "methods_and_checks": ["Plane-wave PAW DFT in VASP 6.6.1, with the potentials In_d, Ga_d_GW, Zn, O and H, at 450 eV, in a periodic amorphous cell of about 72 metal atoms, made self-consistent at the one k-point (¼, ¼, ¼). Each run begins with a rough one in PBEsol, which in a charged cell gives a BRMIX warning, as it starts from neutral atoms. Every run is a single point at a structure that r²SCAN relaxed in our DFT code, in a cell that a learned potential had quenched. A defect's structure is a minimum from a search about one site. It needn't be the lowest there, nor its charge the stable one. The cell has one defect for about 100 O, and a uniform background cancels any charge. Its O are matched to the perfect film's by the least movement, which also names any vacant site, and a distance from the defect is from the nearest of that site and its H. r²SCAN and LAK are meta-GGAs, and HSE06 is a screened hybrid. A hyperfine coupling, as ESR or ENDOR sees it, is between the cell's one unpaired electron and a nucleus, with the atoms at rest, scalar relativity and no spin–orbit coupling. It has an isotropic (Fermi contact) part and a dipolar one, and its principal values include both. The core's polarisation is included for O, and left out for the metals. The nuclear g-factors are 5.586 for ¹H, −0.758 for ¹⁷O, 1.231 for ¹¹⁵In, 1.344 for ⁶⁹Ga and 0.350 for ⁶⁷Zn, from PySCF's table. An atom's spin is that within its own sphere, so the atoms' spins add up to less than one, and H's small sphere holds only about 37% of a neutral H atom's. The spread is the share of the atoms over which the spin lies, by the participation ratio of their spins' sizes. The pattern's standard deviation is that in field of all the ESR lines together, resolved splittings included, from the couplings of all the cell's In, Ga and H, taken as those isotopes, over all directions, at a g of 2 and in a much greater field. It isn't one line's width, and where one nucleus gives most of it, ESR may see separate lines. In, Ga and Zn count as bonded to O within 2.65, 2.35 and 2.5 Å, and to H within 2.45, 2.2 and 2.25, and H to O within 1.3. Such a form is almost never the stable one, and many sites have none. Of about 2,100, 99% lay over the mean of the two neighbouring charges in HSE06, and a neutral H atom by 1.7 to 3.2 eV. In eight small radicals in r²SCAN, each element's largest principal values were on average within 3% of those of PySCF with all electrons. In another, whose spin lies in a p orbital of O, r²SCAN's isotropic part there was 50% too large, and HSE06's 4%. At a Zn with spin in its d shell, the core's term that is left out can exceed the isotropic coupling. In six defects' cells in r²SCAN, four k-points moved the largest isotropic coupling by at most 3%, though in three the gap closed, so a larger cell, which wasn't tried, might not hold the electron so. LAK's and HSE06's values are at r²SCAN's structure, and would differ at their own. No second code has repeated a film. Against the largest principal values at ten nuclei, of interstitial Zn in ZnSe, H in CaF₂, muonium in MgO and the radicals ZnH, GaO and InO, HSE06's median miss was 5%, with eight within 30%, which passes our bars of 15% and three quarters. r²SCAN's was 5%, and LAK's 6%. But the only Ga and In among them, in GaO and InO, were 46 and 68% too small in HSE06, 30 and 44% in r²SCAN, and 10 and 12% in LAK. We found no measured coupling of a vacancy, or in a film."], "members": [{"note": "Its form is shallow in r²SCAN, and may ionise in a larger cell. Its form lies over another that a wider search found at its site.", "r²SCAN": 138.0, "LAK": 112.0, "HSE06": 101.0}, {"note": "Its form is shallow in r²SCAN, and may ionise in a larger cell.", "r²SCAN": 16.0, "LAK": 12.0}, {"LAK": 9.0, "HSE06": 8.0}, {"note": "Its form is shallow in r²SCAN, and may ionise in a larger cell."}, {"note": "Its form is shallow in r²SCAN, and may ionise in a larger cell.", "LAK": 9.0, "HSE06": 9.0}, {"note": "Its form lies over another that a wider search found at its site.", "r²SCAN": 9.0, "LAK": 9.0, "HSE06": 7.0}, {"note": "Its form is shallow in r²SCAN, and may ionise in a larger cell. Its form lies over another that a wider search found at its site.", "r²SCAN": 31.0, "LAK": 27.0}, {"note": "Its form is shallow in r²SCAN, and may ionise in a larger cell.", "r²SCAN": 31.0, "LAK": 28.0}]}, {"quantity": "¹¹⁵In's isotropic coupling at the metal with the most spin at charge 0 (with one electron trapped on metals), in MHz", "methods_and_checks": ["Plane-wave PAW DFT in VASP 6.6.1, with the potentials In_d, Ga_d_GW, Zn, O and H, at 450 eV, in a periodic amorphous cell of about 72 metal atoms, made self-consistent at the one k-point (¼, ¼, ¼). Each run begins with a rough one in PBEsol, which in a charged cell gives a BRMIX warning, as it starts from neutral atoms. Every run is a single point at a structure that r²SCAN relaxed in our DFT code, in a cell that a learned potential had quenched. A defect's structure is a minimum from a search about one site. It needn't be the lowest there, nor its charge the stable one. The cell has one defect for about 100 O, and a uniform background cancels any charge. Its O are matched to the perfect film's by the least movement, which also names any vacant site, and a distance from the defect is from the nearest of that site and its H. r²SCAN and LAK are meta-GGAs, and HSE06 is a screened hybrid. A hyperfine coupling, as ESR or ENDOR sees it, is between the cell's one unpaired electron and a nucleus, with the atoms at rest, scalar relativity and no spin–orbit coupling. It has an isotropic (Fermi contact) part and a dipolar one, and its principal values include both. The core's polarisation is included for O, and left out for the metals. The nuclear g-factors are 5.586 for ¹H, −0.758 for ¹⁷O, 1.231 for ¹¹⁵In, 1.344 for ⁶⁹Ga and 0.350 for ⁶⁷Zn, from PySCF's table. An atom's spin is that within its own sphere, so the atoms' spins add up to less than one, and H's small sphere holds only about 37% of a neutral H atom's. The spread is the share of the atoms over which the spin lies, by the participation ratio of their spins' sizes. The pattern's standard deviation is that in field of all the ESR lines together, resolved splittings included, from the couplings of all the cell's In, Ga and H, taken as those isotopes, over all directions, at a g of 2 and in a much greater field. It isn't one line's width, and where one nucleus gives most of it, ESR may see separate lines. In, Ga and Zn count as bonded to O within 2.65, 2.35 and 2.5 Å, and to H within 2.45, 2.2 and 2.25, and H to O within 1.3. Such a form is almost never the stable one, and many sites have none. Of about 2,100, 99% lay over the mean of the two neighbouring charges in HSE06, and a neutral H atom by 1.7 to 3.2 eV. In eight small radicals in r²SCAN, each element's largest principal values were on average within 3% of those of PySCF with all electrons. In another, whose spin lies in a p orbital of O, r²SCAN's isotropic part there was 50% too large, and HSE06's 4%. At a Zn with spin in its d shell, the core's term that is left out can exceed the isotropic coupling. In six defects' cells in r²SCAN, four k-points moved the largest isotropic coupling by at most 3%, though in three the gap closed, so a larger cell, which wasn't tried, might not hold the electron so. LAK's and HSE06's values are at r²SCAN's structure, and would differ at their own. No second code has repeated a film. Against the largest principal values at ten nuclei, of interstitial Zn in ZnSe, H in CaF₂, muonium in MgO and the radicals ZnH, GaO and InO, HSE06's median miss was 5%, with eight within 30%, which passes our bars of 15% and three quarters. r²SCAN's was 5%, and LAK's 6%. But the only Ga and In among them, in GaO and InO, were 46 and 68% too small in HSE06, 30 and 44% in r²SCAN, and 10 and 12% in LAK. We found no measured coupling of a vacancy, or in a film."], "members": [{"member": "cell 1, site 154, In 14 (4 O)", "note": "Its form is shallow in r²SCAN, and may ionise in a larger cell. Its form lies over another that a wider search found at its site.", "r²SCAN": 1425.0, "LAK": 1456.0, "HSE06": 1589.0}, {"member": "cell 2, site 96, In 18 (4 O and 1 H)", "note": "Its form is shallow in r²SCAN, and may ionise in a larger cell.", "r²SCAN": 2305.0, "LAK": 2312.0, "HSE06": 2635.0}, {"member": "cell 3, site 80, In 11 (3 O)"}, {"member": "cell 5, site 111, In 14 (4 O)", "note": "Its form is shallow in r²SCAN, and may ionise in a larger cell.", "r²SCAN": 1791.0, "LAK": 1737.0, "HSE06": 1998.0}, {"note": "Its form lies over another that a wider search found at its site."}]}, {"quantity": "⁶⁷Zn's isotropic coupling at the metal with the most spin at charge 0 (with one electron trapped on metals), in MHz", "methods_and_checks": ["Plane-wave PAW DFT in VASP 6.6.1, with the potentials In_d, Ga_d_GW, Zn, O and H, at 450 eV, in a periodic amorphous cell of about 72 metal atoms, made self-consistent at the one k-point (¼, ¼, ¼). Each run begins with a rough one in PBEsol, which in a charged cell gives a BRMIX warning, as it starts from neutral atoms. Every run is a single point at a structure that r²SCAN relaxed in our DFT code, in a cell that a learned potential had quenched. A defect's structure is a minimum from a search about one site. It needn't be the lowest there, nor its charge the stable one. The cell has one defect for about 100 O, and a uniform background cancels any charge. Its O are matched to the perfect film's by the least movement, which also names any vacant site, and a distance from the defect is from the nearest of that site and its H. r²SCAN and LAK are meta-GGAs, and HSE06 is a screened hybrid. A hyperfine coupling, as ESR or ENDOR sees it, is between the cell's one unpaired electron and a nucleus, with the atoms at rest, scalar relativity and no spin–orbit coupling. It has an isotropic (Fermi contact) part and a dipolar one, and its principal values include both. The core's polarisation is included for O, and left out for the metals. The nuclear g-factors are 5.586 for ¹H, −0.758 for ¹⁷O, 1.231 for ¹¹⁵In, 1.344 for ⁶⁹Ga and 0.350 for ⁶⁷Zn, from PySCF's table. An atom's spin is that within its own sphere, so the atoms' spins add up to less than one, and H's small sphere holds only about 37% of a neutral H atom's. The spread is the share of the atoms over which the spin lies, by the participation ratio of their spins' sizes. The pattern's standard deviation is that in field of all the ESR lines together, resolved splittings included, from the couplings of all the cell's In, Ga and H, taken as those isotopes, over all directions, at a g of 2 and in a much greater field. It isn't one line's width, and where one nucleus gives most of it, ESR may see separate lines. In, Ga and Zn count as bonded to O within 2.65, 2.35 and 2.5 Å, and to H within 2.45, 2.2 and 2.25, and H to O within 1.3. Such a form is almost never the stable one, and many sites have none. Of about 2,100, 99% lay over the mean of the two neighbouring charges in HSE06, and a neutral H atom by 1.7 to 3.2 eV. In eight small radicals in r²SCAN, each element's largest principal values were on average within 3% of those of PySCF with all electrons. In another, whose spin lies in a p orbital of O, r²SCAN's isotropic part there was 50% too large, and HSE06's 4%. At a Zn with spin in its d shell, the core's term that is left out can exceed the isotropic coupling. In six defects' cells in r²SCAN, four k-points moved the largest isotropic coupling by at most 3%, though in three the gap closed, so a larger cell, which wasn't tried, might not hold the electron so. LAK's and HSE06's values are at r²SCAN's structure, and would differ at their own. No second code has repeated a film. Against the largest principal values at ten nuclei, of interstitial Zn in ZnSe, H in CaF₂, muonium in MgO and the radicals ZnH, GaO and InO, HSE06's median miss was 5%, with eight within 30%, which passes our bars of 15% and three quarters. r²SCAN's was 5%, and LAK's 6%. But the only Ga and In among them, in GaO and InO, were 46 and 68% too small in HSE06, 30 and 44% in r²SCAN, and 10 and 12% in LAK. We found no measured coupling of a vacancy, or in a film."], "members": [{"note": "Its form is shallow in r²SCAN, and may ionise in a larger cell."}, {"member": "cell 7, site 140, Zn 60 (2 O)", "note": "Its form is shallow in r²SCAN, and may ionise in a larger cell. Its form lies over another that a wider search found at its site.", "r²SCAN": 284.0, "LAK": 285.0, "HSE06": 304.0}, {"member": "cell 7, site 140, from a later search, Zn 60 (2 O)", "note": "Its form is shallow in r²SCAN, and may ionise in a larger cell.", "r²SCAN": 299.0, "LAK": 303.0, "HSE06": 321.0}]}]}